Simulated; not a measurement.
{"formula": "W2MoSe2S4", "space_group": "P-6m2", "property": "point defect", "of": {"defect": "N on Se's site"}, "method": {"name": "HSE06 supercell at one k-point, with the atoms held where r²SCAN+rVV10 left them after a search in PBEsol, and corrected for its size", "program": "VASP 6.6.1, with our DFT code for the band gap and the permittivities, and pydefect 0.10.1 for the correction"}, "notes": ["Charges from +1 to −1 were calculated, in a supercell of 81 atoms whose images lie 9.6 Å apart. There, at one mean-value k-point, away from Γ, VASP relaxed eight defect structures with PBEsol, and then, with r²SCAN+rVV10, the best at each charge that the defect held. A relaxation stops, often at its first step in the second functional, once it is predicted to gain under 4 meV more in the first or 8 meV in the second, and that gain is counted. One that runs out of steps may have up to 50 meV left. The size correction (after Kumagai and Oba) uses a static permittivity of 5.1 to 14.0 by axis.", "Only the nearest neighbours are listed, so longer bonds may be left out.", "The remaining notes are on the crystal's structure and ground state.", "The gap in r²SCAN+rVV10 is typically 20 to 30% too narrow, by our tests."], "caution": "Some of these results are doubtful; see the notes after them.", "structure": {"cell": {"a": 3.21, "c": 19.655}, "sites": [["W", "2g", 0, 0, 0.327], ["Mo", "1c", "1/3", "2/3", 0], ["Se", "2g", 0, 0, 0.086], ["S", "2h", "1/3", "2/3", 0.2481], ["S", "2h", "1/3", "2/3", 0.4058]], "relaxed_in": "r²SCAN+rVV10", "starting_structure": "a calculated one from the Alexandria database"}, "values": {"host_band_gap_eV": 1.48, "stable_charges": [0, -1], "transition_levels": [{"charges": "0/-1", "above_valence_band_eV": null, "below_conduction_band_eV": null}]}, "ground_state": {"method": "r²SCAN+rVV10", "program": "our DFT code", "energy_above_hull_meV_per_atom": 20, "magnetic_order": "none"}, "notes_on_the_results": {"notes": ["VASP then ran HSE06 on two of the defect's structures and on the perfect cell, with the atoms held. Those are the states that were stable in r²SCAN or might become so, and the hybrid hasn't tested any other charge. The valence-band top is the perfect cell's highest level, moved by r²SCAN's step from its k-point to the true top, and the gap of 1.5 eV is HSE06's by our DFT code. These values leave out spin–orbit coupling, which narrows the ground state's gap by 0.05 eV.", "A carrier that is widely spread in r²SCAN isn't shown to be localised in the hybrid. In so small a cell its exchange with itself and the size correction then make its level too deep, so that isn't settled. In our tests such acceptors came out 0.15 to 0.35 eV deeper than measured.", "As the Fermi level rises through the gap, the defect's charge goes from 0 to −1. (0/−1) isn't settled, and came out 0.79 eV above the valence-band top and 0.69 eV below the conduction-band bottom. No positive state was found to be stable in the gap.", "Counting from the valence-band top, the study from r²SCAN+rVV10's energies, in the same gap, has (0/−1) at 0.47 eV.", "At a charge of −1, it has 3 Mo at 1.99 Å, where Se had 3 Mo at 2.51 Å, and lies 0.7 Å off the site. At a charge of 0, with one unpaired electron and 69% of the atoms' spin on two Mo and one N, it has 3 Mo at 1.99 Å, where Se had 3 Mo at 2.51 Å, and lies 0.8 Å off the site."], "on_the_method": {"known_error": "Only two deep acceptors' levels were checked, which were 0.06 and 0.13 eV deeper than measured."}}, "run_times": {"this_property": ["Our DFT code, r²SCAN single point, 2 runs (9 atoms): 16 s (98 k-points) and 18 s (288 k-points) on 4 vCPUs (AMD EPYC).", "Our DFT code, r²SCAN single point with band energies, 3 runs (9 atoms, 98 k-points): from 13 s (bands at 28 k-points) to 22 s (bands at 67 k-points) on 4 vCPUs (AMD EPYC), summing to 48 s.", "Our DFT code, HSE06 single point with band energies (9 atoms, 162 k-points, bands at 1 k-point): 62 s on 16 vCPUs (Intel Xeon).", "Our DFT code, r²SCAN single point with band energies (9 atoms, 162 k-points, bands at 4 k-points): 8 s on 4 vCPUs (Intel Xeon).", "Our DFT code, r²SCAN DFPT Γ-point phonons, permittivity and Born charges with their ground state (9 atoms, 200 k-points, further k-points of its own for the field's response): 52 s on 16 vCPUs (Intel Xeon).", "pydefect, finite-size charge corrections, 8 runs: 2 to 4 s each on 4 vCPUs (AMD EPYC), summing to 23 s.", "Its runs, timed or not, include those on the perfect crystal, and the semilocal search for the defect's structures."]}}